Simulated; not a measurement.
{"formula": "Pb3P2S8", "space_group": "P2_13", "property": "electric field gradients and quadrupole couplings", "method": {"name": "r²SCAN+rVV10", "program": "dft", "known_error": "In our tests on 74 crystals, 83 quadrupole couplings of various elements lay typically 10% from the measured ones, and within 25% four times in five, though small ones can be far off."}, "notes": ["The gradients are for atoms at rest. Vzz is the tensor's principal value of largest size. A coupling is the size of eQVzz/h, for the isotope's tabulated quadrupole moment Q (Stone, IAEA, INDC(NDS)-0833, 2021). A site's number counts its element's sites in the structure's order.", "Spin–orbit coupling is left out, which can move the gradients at and beside Pb. In our tests it moved some heavy elements' by next to nothing, and Bi's in Bi₂Se₃ by over half.", "We haven't compared a gradient at Pb with measurement, so the known error doesn't cover it.", "The remaining notes are on the crystal's structure and ground state.", "The gap in r²SCAN+rVV10 is typically 20 to 30% too narrow, by our tests.", "With spin–orbit coupling a gap in r²SCAN+rVV10 is usually too narrow, so it needn't be nearer the real one than the gap without."], "caution": "The crystal's structure or ground state is in some doubt; see the notes after the results.", "structure": {"cell": {"a": 10.931}, "sites": [["Pb", "12b", 0.0071, 0.2753, 0.8878], ["P", "4a", 0.4014, 0.4014, 0.4014], ["P", "4a", 0.6765, 0.6765, 0.6765], ["S", "4a", 0.2936, 0.2936, 0.2936], ["S", "4a", 0.7864, 0.7864, 0.7864], ["S", "12b", 0.0081, 0.745, 0.342], ["S", "12b", 0.0197, 0.701, 0.0377]], "relaxed_in": "r²SCAN+rVV10", "starting_structure": "a calculated one from the Materials Project"}, "values": {"sites": {"Pb": {"Vzz_1e21_V_per_m2": -11.7, "asymmetry": 0.75}, "P1": {"Vzz_1e21_V_per_m2": -0.178, "asymmetry": 0.0}, "P2": {"Vzz_1e21_V_per_m2": 1.18, "asymmetry": 0.0}, "S1": {"Vzz_1e21_V_per_m2": 16.3, "asymmetry": 0.0, "Vzz_axis": "along ⟨111⟩ (towards a neighbouring P)", "isotope": "33S", "quadrupole_coupling_size_MHz": 27.3, "highest_NQR_line_MHz": 13.6}, "S2": {"Vzz_1e21_V_per_m2": 16.1, "asymmetry": 0.0, "Vzz_axis": "along ⟨111⟩ (towards a neighbouring P)", "isotope": "33S", "quadrupole_coupling_size_MHz": 27.1, "highest_NQR_line_MHz": 13.5}, "S3": {"Vzz_1e21_V_per_m2": 16.6, "asymmetry": 0.23, "Vzz_axis": "towards a neighbouring P", "isotope": "33S", "quadrupole_coupling_size_MHz": 27.9, "highest_NQR_line_MHz": 14.1}, "S4": {"Vzz_1e21_V_per_m2": 16.3, "asymmetry": 0.21, "Vzz_axis": "towards a neighbouring P", "isotope": "33S", "quadrupole_coupling_size_MHz": 27.4, "highest_NQR_line_MHz": 13.8}}}, "ground_state": {"method": "r²SCAN+rVV10", "program": "dft", "energy_above_hull_meV_per_atom": 0, "magnetic_order": "none"}, "notes_on_the_results": {"notes": ["By Löwdin's projections, S1's p orbital along the axis of Vzz holds 1.19 electrons, and the two across it 1.68 each on average; S3's p orbital along the axis of Vzz holds 1.20 electrons, and the two across it 1.68 each on average; S4's p orbital along the axis of Vzz holds 1.20 electrons, and the two across it 1.68 each on average. These counts move charge from anions to cations, so they compare only between sites with like neighbours, and to about 0.03 electron. In our tests such counts followed large changes of a gradient, but not always those of about 10%.", "The remaining notes are on the crystal's structure and ground state.", "The ground state's band edges weren't searched for again with spin–orbit coupling, so its gap with that may be too wide."]}, "run_times": {"this_property": ["r²SCAN+rVV10 single point with electric field gradients (52 atoms, 32 k-points): 41 s on 16 vCPUs (Intel Xeon).", "r²SCAN+rVV10 single point (52 atoms, 32 k-points): 40 s on 16 vCPUs (Intel Xeon).", "Together these used 22 vCPU-minutes."]}}